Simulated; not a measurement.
{"stack_from_the_bottom_up": "Mo(110) | 4 atomic planes of Ta(110) | W(110)", "subject": "The electrical resistance and the adhesion of a thin crystalline layer between two conductors, as at the floor of a via in a chip's wiring.", "series": ["Mo(110) | 4 atomic planes of Ta(110) | another conductor (what changes is that conductor, and with it the match of the lattices)", "W(110) | 4 atomic planes of Ta(110) | another conductor (what changes is that conductor, and with it the match of the lattices)", "Liners between Mo(110) and W(110) (what changes is the liner, which is one sheet, a film of about 1 nm, or a few such films)"], "method": {"structure": "Plane-wave PAW r²SCAN in our DFT code, at 0 K, with a smooth cutoff centred on 450 eV and no spin–orbit coupling. The slab has 56 atoms and 29 Å², with vacuum beyond it and a dipole correction. Its crystals share one plane lattice, at which each bulk was relaxed along the normal. Each lead's outer planes keep that bulk's spacing, and the upper ones move as one block. The rest was relaxed with 26 k-points in the plane and 0.2 eV of Gaussian smearing, without spin.", "search": "The learned potentials PET-MAD-XS and PET-MAD proposed forms, in 360 relaxations and short anneals. Those varied each crystal's translation and twin, and the number of each lead's atoms at its face (by whole formula units), which come from or go to its bulk. 2 of 2 independent searches ended within 0.01 J/m² of PET-MAD's lowest. r²SCAN relaxed 1 form, and the lowest that kept both leads' crystals whole is given. The faces, their terminations and orientation, and the repeat were chosen, and not searched. The interfaces were kept sharp, so mixing and reaction weren't tried.", "resistance": "Landauer transmission at zero bias between two semi-infinite perfect crystals, from plane-wave PAW DFT in our DFT code, in r²SCAN, PBEsol, LAK (the meta-GGA of Lebeda, Aschebrock and Kümmel) and PBEsol+SOC (with spin–orbit coupling), all on one structure. The junction's potential comes from a slab of 96 atoms, with about 15 Å or more of each crystal, k-points that span 38 Å or more, a Gaussian smearing of 0.1 eV and no search for lower electronic states. Each crystal's potential comes from a bulk run of its own. The plane waves fade out smoothly around 450 eV in r²SCAN, 330 eV in PBEsol, 570 eV in LAK and 330 eV in PBEsol+SOC. The conductance per area, G, is averaged over the electrons' energies at 300 K, with the atoms at rest, and is summed over 164 inequivalent k-points in r²SCAN, on a fixed mesh of 18×18. With G₁ and G₂ the perfect crystals' ballistic conductances, the specific resistance is 1/G − (1/G₁ + 1/G₂)/2, a formula that takes the arriving electrons' directions to be randomised. 1 fΩ m² is 10⁻¹⁵ Ω m².", "adhesion": "The work of adhesion parts two materials. A bare lead is left with a perfect, pure face, for which any atoms come from or go to its bulk, and a film stays on its other side. Each half keeps the stack's plane lattice, and was shaken and relaxed by r²SCAN, with no search for reconstructions. The energies are single points with 54 k-points and 0.15 eV of smearing, extrapolated to none, each with a search for lower electronic states, which tries other magnetic orders in r²SCAN only. PBEsol and RPBE use r²SCAN's structures, scaled evenly to their own mean volume of the two leads."}, "checks_and_errors": {"resistance": "This method missed its lab check. On sharp joins of 27 pairs of elemental metals, the main method differed from the resistances measured in cold, mostly sputtered multilayers by a factor of 1.8 on average, with 16 too high, and several off by over threefold. A magnet counted by a quarter of the sum of its two spins' resistances. Without the 4 pairs that mix most in those samples the mean factor was 1.6. Where two pairs' measurements differ by over 75%, it ordered them rightly 83% of the time. Through a layer of h-BN it was many orders of magnitude under the one measurement, whose transferred sheet may not have been in clean contact. We found no usable measurement for a conducting liner, a residue or a compound's join. As a second code, SIESTA with TBtrans repeated 88 of our smaller junctions in PBEsol, on the same structures and by the same formula. Of those, 53 had a liner or residue, and 81 were drawn at random. It gave no result on 2 more. It hadn't finished 2 more. Our DFT code's whole resistance differed from SIESTA's by a median 1.9%, and by at most 17%.", "adhesion": "Works of adhesion missed our lab check, on 12 similar pairs, nearly all with Cu. Clean cells at 0 K differed from the measurements, most of which were made hot, by 99% of their size on average (10 too high).", "our_tests_of_these_stacks": "In 12 stacks, longer leads with refined k-points moved the resistance by under 4%, but by 9% through graphene. In eight, denser k-points moved the work by under 1%. Relaxing 4 Å more of each lead moved the work by up to 3%, and the resistance by up to 4% in six joins and by 5, 9 and 21% through three crystalline films. In 11 such stacks drawn at random, a search of twice the effort from another seed found a form over 0.01 J/m² lower once, by 0.08 J/m². The match matters more: Mo(001) | TiN(001) | Mo(001) had about three times the resistance and twice the adhesion with Mo[100] along TiN[110], atom for atom, as with their cube axes aligned, at 8:9 cells.", "limits": "The film has no vacancies or grain boundaries, and its atoms are at rest, so it lacks a real film's own resistivity, and its resistance needn't rise with its thickness. A real liner is often amorphous, off its formula or oxidised. A small repeat has no widely spaced misfit dislocations, and fixes the crystals' orientation and strain."}, "layers_in_r²SCAN": {"lower Mo": {"crystal": "bcc", "surface_cells": 4, "principal_strains_in_the_plane_percent": [2.0, 2.0], "strain_along_the_normal_percent": -1.8}, "Ta": {"crystal": "bcc", "surface_cells": 4, "principal_strains_in_the_plane_percent": [-2.7, -2.7], "height_from_its_lowest_atom_to_its_highest_A": 7.22, "mean_and_largest_distance_of_an_atom_from_its_crystal's_site_A": [0.0, 0.0], "least_angle_between_its_closest_rows_and_those_of_the_crystal_below_deg": 0}, "upper W": {"crystal": "bcc", "surface_cells": 4, "principal_strains_in_the_plane_percent": [1.4, 1.4], "strain_along_the_normal_percent": -1.2, "least_angle_between_its_closest_rows_and_those_of_the_crystal_below_deg": 0}, "atoms_added_to_the_lower_and_the_upper_lead's_perfect_face": [0, 0]}, "resistance": {"by_method": {"r²SCAN": {"specific_resistance_fOhm_m2": 1.38, "conductance_per_fOhm_m2": 0.4071, "perfect_crystal's_ballistic_conductance_per_fOhm_m2": {"lower Mo": 1.12, "upper W": 0.798}, "percent_of_channels_reflected": {"lower Mo": 63.6, "upper W": 49.0}, "percent_that_must_reflect_for_want_of_a_channel_at_the_same_wavevector_of_this_cell": {"lower Mo": 32.0, "upper W": 5.0}, "change_in_the_resistance_on_every_other_k_point_percent": 3.0}, "PBEsol": {"specific_resistance_fOhm_m2": 1.25, "conductance_per_fOhm_m2": 0.4448, "perfect_crystal's_ballistic_conductance_per_fOhm_m2": {"lower Mo": 1.17, "upper W": 0.879}, "percent_of_channels_reflected": {"lower Mo": 61.9, "upper W": 49.4}, "percent_that_must_reflect_for_want_of_a_channel_at_the_same_wavevector_of_this_cell": {"lower Mo": 29.0, "upper W": 6.0}, "change_in_the_resistance_on_every_other_k_point_percent": 1.0}, "LAK": {"specific_resistance_fOhm_m2": 1.75, "conductance_per_fOhm_m2": 0.3392, "perfect_crystal's_ballistic_conductance_per_fOhm_m2": {"lower Mo": 1.08, "upper W": 0.679}, "percent_of_channels_reflected": {"lower Mo": 68.5, "upper W": 50.0}, "percent_that_must_reflect_for_want_of_a_channel_at_the_same_wavevector_of_this_cell": {"lower Mo": 39.0, "upper W": 3.0}, "program's_estimate_of_the_k_sum's_error_in_the_conductance_percent": 0.6}, "PBEsol+SOC": {"specific_resistance_fOhm_m2": 1.45, "conductance_per_fOhm_m2": 0.3849, "perfect_crystal's_ballistic_conductance_per_fOhm_m2": {"lower Mo": 1.14, "upper W": 0.706}, "percent_of_channels_reflected": {"lower Mo": 66.4, "upper W": 45.5}, "percent_that_must_reflect_for_want_of_a_channel_at_the_same_wavevector_of_this_cell": {"lower Mo": 38.0, "upper W": 0.0}, "change_in_the_resistance_on_every_other_k_point_percent": 3.4}}, "range_across_methods_as_percent_of_their_mean": 34.1, "what_it_adds_to_a_via_of_10_by_10_nm_in_r²SCAN_ohm": 13.8}, "adhesion": {"lower Mo | Ta": {"work_of_adhesion_J_m2": {"r²SCAN": 6.0, "PBEsol": 6.12, "RPBE": 5.24}, "work_functions_of_the_parted_faces_in_r²SCAN_eV": {"lower half": 4.44, "upper half": 4.94}}, "Ta | upper W": {"work_of_adhesion_J_m2": {"r²SCAN": 6.45, "PBEsol": 6.52, "RPBE": 5.65}, "work_functions_of_the_parted_faces_in_r²SCAN_eV": {"lower half": 4.94, "upper half": 4.75}}}, "with_copper_for_comparison": {"Cu(111) | 4 atomic planes of Ta(110) | Cu(111)": {"specific_resistance_fOhm_m2": {"r²SCAN": 1.41, "PBEsol": 1.27, "LAK": 1.63}, "work_of_adhesion_J_m2": {"r²SCAN": 3.49, "PBEsol": 3.61, "RPBE": 2.76}}}, "bonds_and_charges_in_r²SCAN": {"lower Mo | Ta": {"spacing_of_the_two_first_layers_A": 2.26, "their_ranges_of_heights_A": [0.0, 0.0], "pairs_of_the_two_materials": {"Mo-Ta": {"shortest_A": 2.77, "within_3.48_A": {"per_nm2": 54.8, "mean_A": 2.99}}}, "atoms_at_the_interface": {"lower Mo": {"Mo": {"atoms": 4, "mean_bader_charge_e": -0.17}}, "Ta": {"Ta": {"atoms": 4, "mean_bader_charge_e": 0.17}}}}, "Ta | upper W": {"spacing_of_the_two_first_layers_A": 2.28, "their_ranges_of_heights_A": [0.0, 0.0], "pairs_of_the_two_materials": {"Ta-W": {"shortest_A": 2.79, "within_3.48_A": {"per_nm2": 54.8, "mean_A": 3.0}}}, "atoms_at_the_interface": {"Ta": {"Ta": {"atoms": 4, "mean_bader_charge_e": 0.24}}, "upper W": {"W": {"atoms": 4, "mean_bader_charge_e": -0.23}}}}, "the leads' deeper relaxed planes": {"lower Mo": {"Mo": {"atoms": 8, "mean_bader_charge_e": 0.0}}, "upper W": {"W": {"atoms": 8, "mean_bader_charge_e": 0.0}}}, "net_bader_charge_e_per_nm2": {"lower Mo": -2.3, "Ta": 5.4, "upper W": -3.1}}, "structure": {"about": "The relaxed slab. Its first 8 atoms and its next 8 are perfect crystal, which the lower and the upper lead continue.", "cell_A": [[5.5673, 0.0, 0.0], [-1.8558, 5.2489, 0.0], [0.0, 0.0, 43.0]], "atoms_A": [["Mo", 0.0, 0.0, 8.688], ["Mo", -0.928, 2.624, 8.688], ["Mo", 2.784, 0.0, 8.688], ["Mo", 1.856, 2.624, 8.688], ["Mo", 0.928, 1.312, 6.5], ["Mo", 0.0, 3.937, 6.5], ["Mo", 3.712, 1.312, 6.5], ["Mo", 2.784, 3.937, 6.5], ["W", 0.928, 1.312, 33.623], ["W", 0.0, 3.937, 33.623], ["W", 3.712, 1.312, 33.623], ["W", 2.784, 3.937, 33.623], ["W", 0.0, 0.0, 35.838], ["W", -0.928, 2.624, 35.838], ["W", 2.784, 0.0, 35.838], ["W", 1.856, 2.624, 35.838], ["Mo", 0.928, 1.312, 15.239], ["Mo", 0.0, 3.937, 15.239], ["Mo", 3.711, 1.312, 15.239], ["Mo", 2.783, 3.937, 15.239], ["Mo", 1.856, 2.624, 13.074], ["Mo", 2.784, 0.0, 13.074], ["Mo", -0.928, 2.624, 13.074], ["Mo", 0.0, 0.0, 13.074], ["Mo", 2.784, 3.937, 10.883], ["Mo", 3.711, 1.312, 10.883], ["Mo", 0.0, 3.937, 10.883], ["Mo", 0.928, 1.312, 10.883], ["Ta", -0.928, 2.625, 17.496], ["Ta", 0.0, 0.0, 17.496], ["Ta", 1.856, 2.625, 17.496], ["Ta", 2.783, 0.0, 17.496], ["Ta", 3.711, 1.312, 19.902], ["Ta", 2.784, 3.937, 19.902], ["Ta", 0.928, 1.312, 19.902], ["Ta", 0.0, 3.937, 19.902], ["Ta", 2.784, 0.0, 22.312], ["Ta", 1.856, 2.624, 22.312], ["Ta", 0.0, 0.0, 22.312], ["Ta", -0.928, 2.624, 22.312], ["Ta", 0.0, 3.937, 24.72], ["Ta", 0.928, 1.312, 24.72], ["Ta", 2.784, 3.937, 24.719], ["Ta", 3.712, 1.312, 24.719], ["W", 0.0, 0.0, 26.999], ["W", -0.928, 2.624, 26.999], ["W", 2.784, 0.0, 26.999], ["W", 1.856, 2.625, 26.999], ["W", 2.784, 3.937, 29.197], ["W", 3.711, 1.312, 29.197], ["W", 0.0, 3.937, 29.197], ["W", 0.928, 1.312, 29.197], ["W", 1.856, 2.625, 31.404], ["W", 2.783, 0.0, 31.404], ["W", -0.928, 2.625, 31.404], ["W", 0.0, 0.0, 31.404]]}, "run_times": ["r²SCAN relaxation of a bulk crystal, in our DFT code, 3 runs (1 atoms): 4 to 5 s each on 8 vCPUs (AMD EPYC).", "r²SCAN relaxation of the bulk crystals on their common plane lattice, in our DFT code (1 atoms): 26 s on 16 vCPUs (AMD EPYC).", "search for the stack's forms with the learned potentials PET-MAD-XS and PET-MAD, 2 runs (56 atoms): 158 to 167 s each on 16 vCPUs (AMD EPYC, Intel Xeon).", "r²SCAN relaxation of the stack, in our DFT code (56 atoms): 908 s on 16 vCPUs (AMD EPYC 9755).", "r²SCAN single point, in our DFT code, 5 runs (20 to 56 atoms): 215 to 1,746 s each on 16 vCPUs (AMD EPYC, Intel Xeon, Intel Xeon 6975P-C).", "r²SCAN relaxation of one of the parted halves, in our DFT code, 4 runs (20 to 36 atoms): 29 to 89 s each on 16 vCPUs (AMD EPYC, Intel Xeon 6975P-C).", "PBEsol relaxation of a bulk crystal, in our DFT code, 2 runs (1 atoms): 4 to 6 s each on 8 vCPUs (AMD EPYC).", "PBEsol single point, in our DFT code, 5 runs (20 to 56 atoms): 171 to 872 s each on 16 vCPUs (AMD EPYC, AMD EPYC 9755, Intel Xeon, Intel Xeon 6975P-C).", "RPBE relaxation of a bulk crystal, in our DFT code, 2 runs (1 atoms): 5 to 6 s each on 8 vCPUs (AMD EPYC).", "RPBE single point, in our DFT code, 5 runs (20 to 56 atoms): 100 to 791 s each on 16 vCPUs (AMD EPYC 9755, AMD EPYC 9R45, Intel Xeon, Intel Xeon 6975P-C, Intel Xeon Platinum 8488C).", "r²SCAN transmission in our DFT code (96 atoms): 65 s on one H100.", "PBEsol transmission in our DFT code (96 atoms): 61 s on one H100.", "LAK transmission in our DFT code, 2 runs (96 atoms): 80 to 301 s each on one H100.", "PBEsol+SOC transmission in our DFT code (96 atoms): 190 s on one H100."]}